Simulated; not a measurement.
{"formula": "MnONH", "space_group": "R3m", "property": "refractive index and optical absorption", "method": {"name": "r²SCAN+rVV10 by independent particles, moved to HSE06's gap, without excitons, local fields, phonons or spin–orbit coupling", "program": "dft", "known_error": "We have no test on magnets, and in our tests on 54 other crystals with direct gaps over 1.2 eV, it missed the refractive index measured below the gap by 3% on average."}, "notes": ["In a magnet one shift for all transitions is crude, and those within an ion's own shell, which colour many such crystals, are missing. Local fields would lower the index and the absorption most for light polarised perpendicular to its layers. In our tests on four layered semiconductors, that index less the one within the layers was 0.2 to 0.6 too high, so a large birefringence may be half the real one, and a small one many times too small or of the wrong sign.", "The onsets share the error of HSE06's gap. In our tests on 44 magnetic insulators of 3d metals, HSE06 missed the measured gap, mostly an edge of absorption, by 0.7 eV on average, and was usually too wide.", "The remaining notes are on the crystal's structure and ground state.", "Without a U, the gap in r²SCAN+rVV10 of a compound with moments on an open d shell can be several times too narrow.", "r²SCAN+rVV10 can choose the wrong magnetic order, or give one to a crystal that really has none."], "values": {"refractive_index_at_long_wavelengths": 2.47, "electronic_permittivity": 6.09, "refractive_index_at_589_nm": 2.61, "refractive_index_at_589_nm_by_polarisation": {"across c": 2.74, "along c": 2.32}, "birefringence_at_long_wavelengths": 0.35, "birefringence_at_589_nm": 0.42, "abbe_number": 14, "onset_of_direct_absorption_at_1_per_μm_eV": 3.52, "onset_above_band_gap_eV": 0.27, "onset_of_direct_absorption_at_10_per_μm_eV": 3.57, "direct_absorption_at_589_nm_per_μm": 0, "efficiency_of_an_ideal_solar_cell_0.5_μm_thick_by_direct_absorption_percent": 1.1}, "structure": {"cell": {"a": 2.884, "c": 14.441}, "sites": [["Mn", "3a", 0, 0, 0], ["O", "3a", 0, 0, 0.4022], ["N", "3a", 0, 0, 0.5989], ["H", "3a", 0, 0, 0.5272]], "relaxed_in": "r²SCAN+rVV10", "starting_structure": "a calculated one from the Alexandria database"}, "ground_state": {"method": "r²SCAN+rVV10", "program": "dft", "energy_above_hull_meV_per_atom": 55, "magnetic_order": "antiferromagnetic"}, "notes_on_the_results": {"notes": ["Every transition is moved up by 1.39 eV, which makes the least direct gap 3.52 eV, as in HSE06. The band gap in HSE06 is 3.25 eV, and without phonons nothing is absorbed between the two.", "The transition across r²SCAN+rVV10's least direct gap is allowed: its Kane energy 2|p|²/m is 1.52 eV, as a mean over polarisations (2.3 across c and 0.00 along c). Several states lie at each end, and the Kane energy is summed over those at one end.", "Some polarisation reaches 1 per μm at 3.52 eV, and at 3.76 eV all of them do, a spread of 0.24 eV. By axis, it is first reached at 3.52 eV across c and 3.76 eV along c.", "Up to 11 eV, the mean ε₂, smoothed by 0.1 eV, has 5 peaks, of which the lowest in energy and the most prominent are 11 at 5.0 eV, 7.2 at 6.1 eV, 8.3 at 7.9 eV and 3.3 at 9.4 eV."]}, "run_times": {"this_property": ["HSE06 single point with band energies (8 atoms, 98 k-points, bands at 3 k-points, spin-polarised): 27 s on 16 vCPUs (Intel Xeon).", "r²SCAN+rVV10 single point with independent-particle optics (8 atoms, 800 k-points, 56 bands, k·p interpolation between the k-points, spin-polarised): 1.9 min on 4 vCPUs (Intel Xeon).", "r²SCAN+rVV10 single point with independent-particle optics (8 atoms, 800 k-points, 1 k-point for the optics, 21 empty bands, spin-polarised): 87 s on 4 vCPUs (Intel Xeon).", "Together these used 21 vCPU-minutes."]}}